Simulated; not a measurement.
{"formula": "Cr2Rh5Ge", "space_group": "Pbam", "property": "electric field gradients and quadrupole couplings", "method": {"name": "r²SCAN", "program": "dft", "known_error": "In our tests on 74 crystals, none a known magnet or with a U, 83 quadrupole couplings lay typically 10% from the measured ones, but small ones can be far off, and in four salts with nearly degenerate d orbitals Fe's Mössbauer splittings were mostly 1.6 to 3 times too large."}, "notes": ["The gradients are for atoms at rest. Vzz is the tensor's principal value of largest size. A coupling is the size of eQVzz/h, for the isotope's tabulated quadrupole moment Q (Stone, IAEA, INDC(NDS)-0833, 2021). A site's number counts its element's sites in the structure's order.", "The gradients are those of the magnetic state, whose order, uneven filling of the orbitals or slight distortion can give a site a gradient or an asymmetry that the structure's symmetry forbids. Where it makes a site's atoms differ, the largest is given. An NQR line leaves out the hyperfine field of that order, which would split it.", "The remaining notes are on the crystal's structure and ground state.", "r²SCAN puts the magnetic metals Cr, Fe and Co too low in energy beside many of their compounds, so one that has been made can seem unstable, most of all where that element is among its competing phases.", "r²SCAN can give a metal moments that are too large, or that the real one lacks, and can choose the wrong order."], "caution": "Some of these results are doubtful; see the notes after them.", "structure": {"cell": {"a": 5.313, "b": 10.53, "c": 3.901}, "sites": [["Cr", "4g", 0.1913, 0.1393, 0], ["Rh", "2b", 0, 0, 0.5], ["Rh", "4g", 0.1988, 0.3882, 0], ["Rh", "4h", 0.0548, 0.7455, 0.5], ["Ge", "2d", 0, 0.5, 0.5]], "relaxed_in": "r²SCAN", "starting_structure": "a guess, made by putting other elements into another crystal's structure, and relaxing or resizing it with learned potentials"}, "values": {"sites": {"Cr": {"Vzz_1e21_V_per_m2": -1.19, "asymmetry": 0.28, "Vzz_axis": "at 48° to its shortest bond (to Rh)", "isotope": "53Cr", "quadrupole_coupling_size_MHz": 4.31, "highest_NQR_line_MHz": 2.18}, "Rh1": {"Vzz_1e21_V_per_m2": 2.15, "asymmetry": 0.44}, "Rh2": {"Vzz_1e21_V_per_m2": 2.15, "asymmetry": 0.64}, "Rh3": {"Vzz_1e21_V_per_m2": -2.13, "asymmetry": 0.55}, "Ge": {"Vzz_1e21_V_per_m2": 5.69, "asymmetry": 0.21, "isotope": "73Ge", "quadrupole_coupling_size_MHz": 27.0, "highest_NQR_line_MHz": 4.48}}}, "ground_state": {"method": "r²SCAN", "program": "dft", "energy_above_hull_meV_per_atom": 7, "magnetic_order": "ferromagnetic"}, "notes_on_the_results": {"notes": ["By Löwdin's projections, Cr's d orbitals hold 4.88 electrons, and dxy + dx²−y² − (dxz + dyz)/2 − dz² is −0.02, with z along the axis of Vzz. These counts move charge from anions to cations, so they compare only between sites with like neighbours, and to about 0.03 electron. A positive imbalance makes Vzz more positive, but uneven p orbitals, which aren't counted, often outweigh it.", "At Rh1, Rh2, Rh3 and Ge, a coarser mesh of k-points may change the gradient by up to a quarter, or by 0.04 × 10²¹ V/m² where it is small."]}, "run_times": {"this_property": ["r²SCAN single point with electric field gradients, 2 runs (16 atoms, spin-polarised): 39 s (420 k-points) and 2.1 min (864 k-points) on 16 vCPUs.", "r²SCAN single point (16 atoms, 420 k-points, spin-polarised): 57 s on 16 vCPUs (Intel Xeon).", "Together these used 60 vCPU-minutes."]}}